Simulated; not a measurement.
{"formula": "Tl2Hg3S4", "space_group": "C2/c", "property": "an insulator's band gap by Slater's half-occupation idea, a semilocal stand-in for GW", "method": {"name": "the DFT-1/2 method, starting from the crystal as relaxed in r²SCAN+rVV10", "program": "VASP 6.6.1; Quantum ESPRESSO 7.5 for the free atoms' tabulated potentials", "run_in": "PBEsol-1/2", "in_general": "Ferreira, Marques and Teles's method (2008) adds to PBEsol the change in an atom's potential on losing half an electron, cut off to give the widest gap. It is self-consistent, without spin–orbit coupling. Against Tran and Blaha's measured gaps (2017), ours average 0.3 eV too wide for 32 semiconductors (at worst 1.0), and too narrow for five wide-gap oxides (0.5), seven wide-gap halides (1.0), and copper(I) oxide and halides (0.9). Quantum ESPRESSO's atomic code gives that change in the potential, and VASP the levels. Our own scripts trim the change, add it to the PAW data, choose the shells and radii, and find the band edges.", "caveats": ["Its base functional and its rule for d shells were kept here partly because the alternatives overshot measured gaps further, and this crystal may have been among those compared."]}, "caution": "Some of these results are doubtful; see the notes after them.", "structure": {"cell": {"a": 11.538, "b": 6.734, "c": 12.999, "beta": 114.91}, "sites": [["Tl", "8f", 0.1744, 0.0786, 0.0499], ["Hg", "4e", 0, 0.125, 0.25], ["Hg", "8f", 0.059, 0.3869, 0.6527], ["S", "8f", 0.0888, 0.3516, 0.4265], ["S", "8f", 0.1804, 0.1117, 0.7556]], "relaxed_in": "r²SCAN+rVV10", "starting_structure": "a measured one from the Crystallography Open Database"}, "values": {"band_gap_in_PBEsol-1/2_in_eV": 2.44, "excess_of_the_least_direct_gap_over_the_band_gap_in_PBEsol-1/2_in_eV": 0.07}, "notes_on_the_results": {"notes": ["Band gap in PBEsol-1/2, by VASP, on the structure that r²SCAN+rVV10 gave: 2.44 eV, indirect, from a point near k = (0.57, 0.45, −0.15) to Γ. The least direct gap is 2.52 eV, at Γ. Here k is in the reciprocal axes of the conventional cell.", "In plain PBEsol, the valence top's projection on the atoms' orbitals is 64% S p and 22% Tl s. Tl 6s held at least a quarter of the top at a later stage, once another shell had been corrected. Half an electron was taken from each of S 3p and Tl 6s.", "The radii were scanned on a coarser k-mesh, where plain PBEsol gives a gap of 1.42 eV. Each shell was scanned with the other kept shells corrected. With S 3p's potential cut off at 1.51, 1.77 and 2.07 Å, the gap is 2.30, 2.45 and 2.35 eV, against 1.52 without it, so 1.80 Å was taken, at the peak of a curve through those. With Tl 6s's potential cut off at 1.47, 1.72 and 2.01 Å, the gap is 2.38, 2.45 and 2.29 eV, against 2.08 without it, so 1.67 Å was taken, at the peak of a curve through those.", "With the correction, Hg 5d holds 19% of the top on that mesh, short of the quarter from which a shell is corrected. Correcting it too would give 2.58 eV there, in place of 2.44. That threshold is only a convention, and a like crystal may fall on its other side.", "With the correction, the projection is 69% S p and 19% Hg d at the valence top, and 33% Hg s, 27% S p, 17% S s and 12% Hg d at the conduction bottom. Only 60% of the bottom projects on the atoms' orbitals, so much of it lies outside their spheres, which those shares don't show.", "Band gap in r²SCAN+rVV10 itself, by our DFT code in the ground state: 1.77 eV, indirect, from a point near k = (0.73, 0.4, −0.24) to Γ."]}, "run_times": {"this_calculation": ["VASP, PBEsol-1/2 ground state and band-edge search, with the coarser runs that choose the correction (18 atoms, 24 k-points): 22 min on 16 vCPUs (AMD EPYC)."]}}